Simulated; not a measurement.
{"formula": "C3H4AgN3", "space_group": "Pna2_1", "property": "piezoelectric response", "method": {"name": "r²SCAN+rVV10, from the Berry phases and stresses of strained cells, the Born charges and the vibrations at Γ, at 0 K, with the response to a field in r²SCAN", "program": "dft", "known_error": "In our tests of r²SCAN on three crystals like wurtzite, d₃₃ was 2 to 20% from the measured one, and a soft crystal's coefficients, or those whose electrons' and atoms' parts largely cancel, can be much further off."}, "notes": ["The H nuclei's zero-point motion is left out, and can change the response greatly where a hydrogen bond is short or a group of atoms turns easily.", "The coefficients are the independent ones of one domain, in Voigt's notation, with x along a and y in the plane of a and b. e is for a held strain, and d for a free crystal. Both change sign in the inverted crystal.", "The remaining notes are on the crystal's structure and ground state.", "The gap in r²SCAN+rVV10 is typically 20 to 30% too narrow, by our tests."], "caution": "Some of these results are doubtful; see the notes after them.", "structure": {"cell": {"a": 11.099, "b": 11.024, "c": 3.505}, "sites": [["Ag", "4a", 0.1149, 0.0998, 0], ["C", "4a", 0.0702, 0.6379, 0.345], ["C", "4a", 0.1316, 0.7443, 0.5128], ["C", "4a", 0.236, 0.3598, 0.2431], ["N", "4a", 0.0765, 0.8478, 0.5953], ["N", "4a", 0.1627, 0.9233, 0.7435], ["N", "4a", 0.25, 0.7473, 0.6023], ["H", "4a", 0.014, 0.3334, 0.7122], ["H", "4a", 0.0494, 0.5699, 0.5627], ["H", "4a", 0.1284, 0.5954, 0.1331], ["H", "4a", 0.1518, 0.3954, 0.347]], "relaxed_in": "r²SCAN+rVV10", "starting_structure": "a measured one from the Crystallography Open Database"}, "values": {"largest_longitudinal_e_C_per_m2": 0.16, "largest_longitudinal_d_pC_per_N": null, "largest_shear_d_pC_per_N": null, "size_of_hydrostatic_d_pC_per_N": 2.2, "largest_longitudinal_g_mV_m_per_N": null, "largest_thickness_coupling_k2_percent": 1.6, "largest_shear_thickness_coupling_k2_percent": null, "largest_clamped_film_e31f_C_per_m2": 0.21, "largest_harvesting_figure_GPa": 1.3, "e_C_per_m2": {"e15": 0.05, "e24": -0.13, "e31": 0.12, "e32": -0.1, "e33": -0.08}, "d_pC_per_N": null, "elastic_constants_GPa": {"C11": 71.3, "C12": 49.4, "C13": 15.5, "C22": 91.3, "C23": 16.7, "C33": 25.9, "C44": 5.7, "C55": 5.5, "C66": 9.4}}, "ground_state": {"method": "r²SCAN+rVV10", "program": "dft", "energy_above_hull_meV_per_atom": 216, "magnetic_order": "none"}, "notes_on_the_results": {"notes": ["Strain coefficients, for a free crystal, as calculated but too unsure to count: d₁₅ = 9.5, d₂₄ = −22.7, d₃₁ = 4.4, d₃₂ = −2.8 and d₃₃ = −3.8 pC/N.", "The longitudinal e is largest in size along (x, y, z) = (0.00, 0.76, 0.65), at −0.16 C/m². Of that, +0.02 comes from the electrons with the atoms held, and −0.18 from the atoms' shifts.", "A plate's most nearly longitudinal thickness vibration has a coupling k² of up to 1.6%, with the plate's normal along (x, y, z) = (0.00, 0.48, 0.88). Along it, the static permittivity with the cell held is 3.8, and the stiffness against stretching is 30 GPa. A shear thickness vibration's k² is too unsure to count as a result, since a small error in the forces would change it by more than a quarter.", "In a film that its substrate holds in the plane, the transverse coefficient e₃₁,f, which is the charge on its faces for a stretch in the plane, is up to 0.21 C/m² in size, with the film's normal along (x, y, z) = (0.00, 0.42, 0.91). With that normal, e₃₁,f is +0.21 C/m² for a stretch along (x, y, z) = (1.00, 0.00, 0.00), against +0.08 for one across that. Of the +0.21, −0.05 comes from the electrons with the atoms held, and +0.26 from the atoms' shifts. The harvesting figure e₃₁,f²/ε is up to 1.3 GPa, with the normal along (x, y, z) = (0.00, 0.39, 0.92), where the film's relative permittivity is 3.8.", "The strain coefficients d are too unsure to count one by one, since together they would change by more than a quarter with C₁₁, C₂₂, … C₆₆ each 1 GPa stiffer and the vibrations stiffer by their likely error. Most of that change comes from the vibrations, the lowest of which is at 27 cm⁻¹. So stiffened, the largest longitudinal d would be 7.0 pC/N, a plate's largest voltage coefficient g would be 191 mV m/N and the largest shear coefficient would be 13.8 pC/N. The hydrostatic coefficient, which is the polarisation that an equal pressure on all sides gives, is less sensitive, and is 2.2 pC/N in size. For a field along the polar axis, in whichever sense gives the larger result, the least of the three principal strain coefficients is −3.8 pC/N.", "Those oversensitive figures came out as follows: the shear k² 6.9%, the largest longitudinal d 10.7 pC/N, a plate's largest g 277.8 mV m/N and the largest shear coefficient 22.7 pC/N.", "The remaining notes are on the crystal's structure and ground state.", "Its volume ends 8% smaller and its cell's c ends 8% shorter than in the measured structure from which it began."]}, "run_times": {"this_property": ["r²SCAN+rVV10 finite-difference Γ-point phonons with their ground state (44 atoms, 24 k-points): 4.2 min on 16 vCPUs (AMD EPYC).", "r²SCAN DFPT permittivity and Born charges with their ground state (44 atoms, 24 k-points, further k-points of its own for the field's response): 41 s on 16 vCPUs (Intel Xeon).", "r²SCAN+rVV10 single point with Berry-phase polarisation, 7 runs (44 atoms, 63 k-points): 10 to 15 s each on 16 vCPUs, summing to 88 s.", "Together these used 1.7 vCPU-hours."]}}